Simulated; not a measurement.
{"formula": "Sr2CdTcO6", "space_group": "P-1", "property": "relaxed structure and formation energy", "method": {"name": "r²SCAN", "program": "dft", "known_error": "On oxides and halides in our tests, it missed measured formation enthalpies by 0.07 eV per atom and volumes by 1% on average. Its competing phases and elements may have used any of our builds. Put on one zero, their energies agreed within 0.13 meV per atom in nine of ten, but about one magnetic run in fifty ended in another state."}, "notes": ["A learned potential took the relaxation's first steps, and DFT finished it. No distortion of lower symmetry was looked for, except any that an order of spins or orbitals brings, so the crystal may be unstable against one.", "The hull is built from a list of measured and predicted phases of these elements, in the same method. Most of those were relaxed by a learned potential and then loosely by DFT, which in a few left the potential's cell as it was.", "In our tests the cohesive energies of 22 transition metals missed by 0.4 eV per atom on average, and a compound carries its elements' errors in proportion.", "The density takes Tc's mass number as 98.", "A label such as O1 counts that element's sites, in the structure's order.", "The formation energy is relative to fcc Sr (ferromagnetic in r²SCAN, unlike the real metal; the moments lower that metal by about 8 meV per Sr atom), hcp Cd, hcp Tc and O₂ molecules.", "Our list of phases has no other structure of this formula, so none was compared.", "Technetium has no stable isotope, so this crystal is radioactive.", "Without a U, r²SCAN can turn an insulating oxide or halide with moments into a metal.", "r²SCAN can give a metal moments that are too large, or that the real one lacks, and can choose the wrong order."], "caution": "Some of these results are doubtful; see the notes after them.", "values": {"formation_energy_eV_per_atom": -2.211, "energy_above_hull_meV_per_atom": 23, "cohesive_energy_eV_per_atom": 5.01, "band_gap_eV": 0.0, "states_at_fermi_level_per_eV_per_atom": 0.15, "unenhanced_sommerfeld_coefficient_mJ_per_K2_per_mol_of_atoms": 0.34, "density_g_per_cm3": 5.92, "volume_Å3_per_atom": 13.51, "magnetic_order": "ferromagnetic", "kind_of_order_is_decided_in_this_method": false, "net_moment_μB_per_formula_unit": 1.0, "dimensions_of_bonding": 3, "is_polar": false, "nearest_neighbours_Å": {"Tc–O": 1.88, "Cd–O": 2.24, "Sr–O": 2.51}, "neighbours": {"Sr": "12 O at 2.51 to 3.34 Å [distorted SrO₁₂ cuboctahedron]", "Cd": "6 O (4 at 2.24 and 2 at 2.29 Å) [CdO₆ octahedron, angles 86 to 94°]", "Tc": "6 O (2 at 1.88 and 4 at 1.93 Å) [TcO₆ octahedron]", "O1": "1 Tc at 1.93 Å, 1 Cd at 2.24 Å (Tc–O–Cd 156°) and 3 Sr (1 at 2.55, 1 at 2.57 and 1 at 3.17 Å)", "O2": "1 Tc at 1.88 Å, 1 Cd at 2.29 Å and 3 Sr (1 at 2.51, 1 at 2.87 and 1 at 3.00 Å)", "O3": "1 Tc at 1.93 Å, 1 Cd at 2.24 Å (Tc–O–Cd 158°) and 4 Sr (2 at 2.55 to 2.59 and 2 at 3.14 to 3.27 Å)"}, "shortest_distances_of_other_pairs_Å": {"Sr–Tc": 3.46, "Sr–Cd": 3.5, "Sr–Sr": 3.96}, "lowest_mixture_of_other_formulas": [{"formula": "Sr7Tc4O19", "space_group": "P-1", "share_of_atoms": 0.529, "formation_energy_eV_per_atom": -2.439, "structure_is_by_analogy": true}, {"formula": "Sr11Tc4O24", "space_group": "I4_1/a", "share_of_atoms": 0.229, "formation_energy_eV_per_atom": -2.546, "structure_is_by_analogy": true}, {"formula": "CdO", "space_group": "Fm-3m", "share_of_atoms": 0.2, "formation_energy_eV_per_atom": -1.257, "structure_is_from": "the Materials Project"}, {"formula": "Sr2TcO4", "space_group": "I4/mmm", "share_of_atoms": 0.041, "formation_energy_eV_per_atom": -2.622, "structure_is_from": "the Materials Project"}], "energy_above_that_mixture_meV_per_atom": 23}, "structure": {"cell": {"a": 5.705, "b": 5.713, "c": 5.781, "alpha": 119.05, "beta": 90.74, "gamma": 119.6}, "sites": [["Sr", "2i", 0.2496, 0.4886, 0.734], ["Cd", "1a", 0, 0, 0], ["Tc", "1f", 0.5, 0, 0.5], ["O", "2i", 0.213, 0.9949, 0.6761], ["O", "2i", 0.2867, 0.9231, 0.191], ["O", "2i", 0.3117, 0.5368, 0.3205]], "relaxed_in": "r²SCAN", "before_relaxation": {"source": "a calculated one from the Alexandria database", "space_group": "R-3", "cell": {"a": 5.914, "c": 13.918}, "sites": [["Sr", "6c", 0, 0, 0.2556], ["Cd", "3a", 0, 0, 0], ["Tc", "3b", 0, 0, 0.5], ["O", "18f", 0.0365, 0.4392, 0.2466]]}}, "notes_on_the_results": {"notes": ["The states at the Fermi level are averaged over about 0.1 eV. Its bands overlap so little that this average may be what gives it most of them, so they and the Sommerfeld coefficient are only rough.", "The crystal's relaxation began in space group R-3 with 10 atoms in the primitive cell, and didn't keep that symmetry.", "Through its 12 O, Sr shares faces with 6 Sr, 4 Cd and 4 Tc, and corners with 12 Sr. Through its 6 O, Cd shares faces with 8 Sr, and corners with 6 Tc. Through its 6 O, Tc shares faces with 8 Sr, and corners with 6 Cd.", "The magnetic order is undecided, since the lowest states are too close to rank with confidence.", "Any gap is under 0.05 eV, as the valence and conduction bands touch or nearly do."]}, "run_times": {"relaxation_and_ground_state": ["The learned potential PET-MAD, first guess at the structure, which DFT may not use (10 atoms): 12 s on 4 vCPUs (AMD EPYC).", "r²SCAN single point, 6 runs (10 atoms): from 6 s (5×5×5 k-mesh, light settings) to 18 s (162 k-points, spin-polarised, light settings) on 4 vCPUs (Intel Xeon), summing to 82 s.", "r²SCAN single point, 10 runs (spin-polarised): from 9 s (20 atoms, 81 k-points, light settings) to 55 s (20 atoms, 392 k-points) on 16 vCPUs, summing to 4.3 min.", "r²SCAN relaxation, 3 runs (spin-polarised): from 16 s (10 atoms, 7×7×7 k-mesh, 5 steps) to 8.0 min (20 atoms, 360 k-points, 12 steps) on 16 vCPUs (Intel Xeon), summing to 12 min.", "r²SCAN single point with band energies, 5 runs (10 atoms, 9×9×9 k-mesh, spin-polarised): from 28 s (bands at 30 k-points) to 51 s (bands at 37 k-points) on 16 vCPUs, summing to 3.5 min.", "Together these used 5.3 vCPU-hours."]}}